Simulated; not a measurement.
{"formula": "Mg8Pd2Ga", "space_group": "Cm", "property": "electric field gradients and quadrupole couplings", "method": {"name": "r²SCAN", "program": "our DFT code", "known_error": "In our tests on 74 crystals, 83 quadrupole couplings of various elements lay typically 10% from the measured ones, and within 25% four times in five, though small ones can be far off."}, "notes": ["The gradients are for atoms at rest. Vzz is the tensor's principal value of largest size. A coupling is the size of eQVzz/h, for the isotope's tabulated quadrupole moment Q (Stone, IAEA, INDC(NDS)-0833, 2021). A site's number counts its element's sites in the structure's order."], "caution": "Some of these results are doubtful; see the notes after them.", "values": {"sites": {"Mg1": {"Vzz_1e21_V_per_m2": 0.99, "asymmetry": 0.74, "isotope": "25Mg", "quadrupole_coupling_size_MHz": 4.77, "highest_NQR_line_MHz": 1.32}, "Mg2": {"Vzz_1e21_V_per_m2": 1.01, "asymmetry": 0.18, "isotope": "25Mg", "quadrupole_coupling_size_MHz": 4.84, "highest_NQR_line_MHz": 1.44}, "Mg3": {"Vzz_1e21_V_per_m2": -0.7, "asymmetry": 0.61, "isotope": "25Mg", "quadrupole_coupling_size_MHz": 3.37, "highest_NQR_line_MHz": 0.95}, "Mg4": {"Vzz_1e21_V_per_m2": -0.63, "asymmetry": 0.73, "isotope": "25Mg", "quadrupole_coupling_size_MHz": 3.03, "highest_NQR_line_MHz": 0.837}, "Mg5": {"Vzz_1e21_V_per_m2": 1.6, "asymmetry": 0.38, "isotope": "25Mg", "quadrupole_coupling_size_MHz": 7.69, "highest_NQR_line_MHz": 2.25}, "Mg6": {"Vzz_1e21_V_per_m2": 2.35, "asymmetry": 0.28, "isotope": "25Mg", "quadrupole_coupling_size_MHz": 11.3, "highest_NQR_line_MHz": 3.34}, "Mg7": {"Vzz_1e21_V_per_m2": -0.53, "asymmetry": 0.05, "isotope": "25Mg", "quadrupole_coupling_size_MHz": 2.54, "highest_NQR_line_MHz": 0.762}, "Mg8": {"Vzz_1e21_V_per_m2": 1.07, "asymmetry": 0.38, "isotope": "25Mg", "quadrupole_coupling_size_MHz": 5.17, "highest_NQR_line_MHz": 1.51}, "Pd1": {"Vzz_1e21_V_per_m2": 1.55, "asymmetry": 0.14, "isotope": "105Pd", "quadrupole_coupling_size_MHz": 24.8, "highest_NQR_line_MHz": 7.4}, "Pd2": {"Vzz_1e21_V_per_m2": -2.87, "asymmetry": 0.11, "isotope": "105Pd", "quadrupole_coupling_size_MHz": 45.9, "highest_NQR_line_MHz": 13.7}, "Ga": {"Vzz_1e21_V_per_m2": 2.6, "asymmetry": 0.57, "Vzz_axis": "at 54° to its shortest bond (to Mg)", "isotope": "69Ga", "quadrupole_coupling_size_MHz": 10.7, "highest_NQR_line_MHz": 5.65}}}, "structure": {"cell": {"a": 15.366, "b": 4.528, "c": 6.635, "beta": 113.61}, "sites": [["Mg", "2a", 0, 0, 0], ["Mg", "2a", 0.0446, 0, 0.5623], ["Mg", "2a", 0.2034, 0, 0.0653], ["Mg", "2a", 0.3572, 0, 0.8624], ["Mg", "2a", 0.41, 0, 0.38], ["Mg", "2a", 0.6124, 0, 0.2521], ["Mg", "2a", 0.6876, 0, 0.732], ["Mg", "2a", 0.8236, 0, 0.5224], ["Pd", "2a", 0.2035, 0, 0.4756], ["Pd", "2a", 0.5269, 0, 0.8034], ["Ga", "2a", 0.8458, 0, 0.1245]], "relaxed_in": "r²SCAN", "starting_structure": "a calculated one from the Alexandria database"}, "ground_state": {"method": "r²SCAN", "program": "our DFT code", "energy_above_hull_meV_per_atom": 23, "magnetic_order": "none"}, "notes_on_the_results": {"notes": ["By Löwdin's projections, Ga's p orbital along the axis of Vzz holds 1.27 electrons, and the two across it 1.33 each on average. These counts move charge from anions to cations, so they compare only between sites with like neighbours, and to about 0.03 electron. In our tests an imbalance of under 0.2 electron followed the gradient poorly.", "The gradient at Pd1 and Pd2 is what is left of large parts that cancel. In our repeats of gradients over 0.3 × 10²¹ V/m² that passed our other checks, our DFT code's and VASP's sizes differed by over a quarter at 3 of 36 sites of Pd and 12 of 55 of Pt.", "At Mg1, Mg2, Mg3, Mg4, Mg5, Mg6, Mg7, Mg8, Pd1 and Pd2, a coarser mesh of k-points may change the gradient by up to a quarter, or by 0.04 × 10²¹ V/m² where it is small.", "The remaining notes are on the crystal's structure and ground state.", "The crystal's relaxation began in space group P1 with 11 atoms in the primitive cell, and ended within 0.03 Å of the higher symmetry of space group Cm.", "Started from a learned potential's guess instead, DFT relaxes the crystal into another form, with space group C2/m and 19.13 Å³ per atom, which is 7 meV per atom lower, and which the energy above the hull doesn't count."]}, "run_times": {"this_property": ["Our DFT code, r²SCAN single point with electric field gradients, 2 runs (11 atoms): 30 s (432 k-points) and 59 s (960 k-points) on 16 vCPUs (AMD EPYC).", "Our DFT code, r²SCAN single point (11 atoms, 432 k-points): 35 s on 16 vCPUs (AMD EPYC).", "Together these used 33 vCPU-minutes."]}}